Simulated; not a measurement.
{"formula": "InSbO4", "space_group": "P2_1/c", "property": "point defect", "of": {"defect": "Mg on In's site"}, "method": {"name": "HSE06 supercell at one k-point, with the atoms held where r²SCAN left them after a search in PBEsol, and corrected for its size", "program": "VASP 6.6.1, with our DFT code for the band gap and the permittivities, and pydefect 0.10.1 for the correction", "known_error": "Only two deep acceptors' levels were checked, which were 0.06 and 0.13 eV deeper than measured; it binds localised holes less deeply than our study in r²SCAN, by up to 2 eV in the widest gaps."}, "notes": ["Charges from +1 to −1 were calculated, in a supercell of 72 atoms whose images lie 9.6 Å apart. There, at one mean-value k-point, away from Γ, VASP relaxed ten defect structures with PBEsol, and then, with r²SCAN, the best at each charge that the defect held. A relaxation stops, often at its first step in the second functional, once it is predicted to gain under 4 meV more in the first or 8 meV in the second, and that gain is counted. One that runs out of steps may have up to 50 meV left. The size correction (after Kumagai and Oba) uses a static permittivity of 9.8 to 13.0 by axis.", "Only the nearest neighbours are listed, so longer bonds may be left out.", "The remaining notes are on the crystal's structure and ground state.", "The gap of an oxide of Zn, Cd, In or tetravalent Sn in r²SCAN is often half the real one."], "caution": "Some of these results are doubtful; see the notes after them.", "values": {"host_band_gap_eV": 2.74, "stable_charges": [0, -1], "further_charges_may_be_stable": true, "transition_levels": [{"charges": "0/-1", "above_valence_band_eV": 0.69, "below_conduction_band_eV": 2.05}]}, "structure": {"cell": {"a": 5.754, "b": 4.802, "c": 5.691, "beta": 111.22}, "sites": [["In", "2a", 0, 0, 0], ["Sb", "2d", 0.5, 0, 0.5], ["O", "4e", 0.1712, 0.1714, 0.3686], ["O", "4e", 0.3631, 0.7141, 0.6737]], "relaxed_in": "r²SCAN", "starting_structure": "a calculated one from the Alexandria database"}, "ground_state": {"method": "r²SCAN", "program": "our DFT code", "energy_above_hull_meV_per_atom": 0, "magnetic_order": "none"}, "notes_on_the_results": {"notes": ["VASP then ran HSE06 on two of the defect's structures and on the perfect cell, with the atoms held. Those are the states that were stable in r²SCAN or might become so, and the hybrid hasn't tested any other charge. The valence-band top is the perfect cell's highest level, moved by r²SCAN's step from its k-point to the true top, and the gap of 2.7 eV is HSE06's by our DFT code. These values leave out spin–orbit coupling, which hardly changes the ground state's gap.", "As the Fermi level rises through the gap, the defect's charge goes from 0 to −1. (0/−1) lies 0.69 eV above the valence-band top and 2.05 eV below the conduction-band bottom. No positive state was found to be stable in the gap (but no starting structure put a second hole into the first one's distortion).", "Counting from the valence-band top, the study from r²SCAN's energies, in the same gap, has (0/−1) at 0.97 eV. That study's energy at a charge of 0 isn't plain r²SCAN's, whose self-interaction tends to spread a carrier. The trapped hole's energy is taken from its orbital, as calculated in the same structure without that carrier.", "At a charge of −1, it has 6 O at 2.06 to 2.18 Å, where In had 6 O at 2.13 to 2.21 Å. At a charge of 0, with one unpaired electron and 78% of the atoms' spin on one O, it has 6 O at 2.01 to 2.19 Å, where In had 6 O at 2.13 to 2.21 Å.", "With self-interaction taken out, the study in r²SCAN traps a hole 0.97 eV from the valence-band top, at a charge of 0. Methods can differ by half an eV or more on such a carrier, even on one structure.", "HSE06 often makes so wide a gap too narrow, by a few tenths of an eV or, in the widest, by over 2 eV, so levels may lie further from one edge or both than is given, and one just inside the true gap may be missed."]}, "run_times": {"this_property": ["Our DFT code, r²SCAN single point (12 atoms, 64 k-points): 11 s on 4 vCPUs (AMD EPYC).", "Our DFT code, HSE06 single point (12 atoms, 64 k-points): 28 s on 16 vCPUs (AMD EPYC).", "Our DFT code, r²SCAN single point with band energies (12 atoms, 126 k-points, bands at 4 k-points): 13 s on 4 vCPUs (AMD EPYC).", "Our DFT code, r²SCAN DFPT Γ-point phonons, permittivity and Born charges with their ground state (12 atoms, 96 k-points, further k-points of its own for the field's response): 83 s on 16 vCPUs (AMD EPYC).", "pydefect, finite-size charge corrections, 15 runs: 2 to 5 s each on 4 vCPUs, summing to 35 s.", "Its runs, timed or not, include those on the perfect crystal, and the semilocal search for the defect's structures."]}}